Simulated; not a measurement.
{"formula": "CsK(NO3)2", "space_group": "C2/c", "property": "spin–orbit splittings at the band edges", "method": {"name": "r²SCAN with spin–orbit coupling", "program": "dft", "known_error": "In our tests on 11 semiconductors with no atom heavier than tellurium, r²SCAN's split-off energies were typically 5% under the measured ones (in Carrier and Wei, arXiv:cond-mat/0403409), while its gaps are usually too narrow, and its spin splittings have had only one test against measurement (Sakano et al., arXiv:1205.3005)."}, "notes": ["The bands, and so the gap, were made self-consistent with spin–orbit coupling, with no atom moved.", "The crystal has an inversion, which with time reversal keeps every level twofold, so no band's spins are split.", "Coordinates of k are in the reciprocal axes of the conventional cell.", "The remaining notes are on the crystal's structure and ground state.", "The gap in r²SCAN is typically 20 to 30% too narrow, by our tests."], "structure": {"cell": {"a": 9.354, "b": 11.131, "c": 7.58, "beta": 110.44}, "sites": [["Cs", "4e", 0, 0.1373, 0.25], ["K", "4e", 0, 0.6095, 0.25], ["N", "8f", 0.2333, 0.3836, 0.2701], ["O", "8f", 0.1093, 0.3845, 0.1344], ["O", "8f", 0.1878, 0.2102, 0.6894], ["O", "8f", 0.2229, 0.0232, 0.6325]], "relaxed_in": "r²SCAN", "starting_structure": "a calculated one from the Alexandria database"}, "values": {"r²SCAN_gap_without_the_coupling_eV": 3.72, "r²SCAN_gap_with_the_coupling_eV": 3.72, "valence_top_at": "zone-boundary point k = (0, 1, 0)", "conduction_bottom_at": "zone-boundary point k = (0, 1, 0)", "valence_spin_splitting_meV": 0, "valence_spin_splitting_coefficient_α_eV_Å": 0, "conduction_spin_splitting_meV": 0, "conduction_spin_splitting_coefficient_α_eV_Å": 0}, "ground_state": {"method": "r²SCAN", "program": "dft", "energy_above_hull_meV_per_atom": 14, "magnetic_order": "none"}, "notes_on_the_results": {"notes": ["Without the coupling, neither edge is a threefold level that lies clear of the other bands, so no split-off energy is given."]}, "run_times": {"this_property": ["r²SCAN+SOC single point with band energies (20 atoms, 24 k-points, with a search for the band edges over many further k-points): 24 s on 16 vCPUs (Intel Xeon)."]}}